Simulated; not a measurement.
{"what": "The passage of one Ag atom through graphene with a single C vacancy, at 6% biaxial tension.", "series": ["Metals through graphene with a single C vacancy, at 6% biaxial tension (the metal changes)", "Ag through graphene with a single C vacancy, under biaxial tension (the strain changes)"], "method": "Plane-wave PAW DFT in our DFT code, with a smooth cutoff about 420 eV, Gaussian smearing of 0.05 eV, a dipole correction and a search for lower electronic states at each minimum and top. Structures, and every value that names no other method, are from r²SCAN+rVV10 on a shifted 2×2 k-mesh, at its own lattice constant. The values of HSE06+rVV10, rev-vdW-DF2, RPBE are single points at those structures, and not their own minima or saddles. HSE06's rVV10 has our DFT code's own fitted damping. RPBE has no dispersion. Each value under energies includes the change that r²SCAN+rVV10 gave on a shifted 4×4 k-mesh. The periodic cell is neutral, with one guest, and the sheet free-standing, with no substrate, metal film or field. Energies are static, with no zero-point or thermal terms, and with collinear spin and no spin–orbit coupling.", "search": "The learned potential PET-MAD-S 1.6 proposed the structures: it dropped the atom on up to ten spots of each face (or of one, where they're alike) and put it at 16 random places in the sheet, all within 2.3 Å of the defect's middle, and relaxed 1 way through, of which 1 had its minima relaxed in DFT. The minima and tops given here were then relaxed in r²SCAN+rVV10, with every atom free and the cell fixed, the tops by a climbing elastic band. The atom was also dropped into the widest channel in r²SCAN+rVV10 itself. The path is the lowest over all those hops, which may be joined through copies by symmetry. Hops that looked far lower than the highest weren't climbed. No path was tried on which the atom stays behind in place of one of the sheet's, so a lower route may exist.", "lab_check": "The barriers are unchecked, as we found no measured one for a metal's passage through a known opening. Against related measurements, mostly on supported sheets or bulk crystals, r²SCAN+rVV10 missed two of our marks. Taking a top under the free atom's energy plus 0.3 eV as passable, it gave 4 of 5 reported outcomes (3 of them inferred with DFT's help), but not the only one that was blocked, Au at bilayer silica. For K on graphene it gave a binding 46% (0.46 eV) stronger, and a height just over 7% lower, than those on graphite, against marks of 25% and 7%. It met our marks on 6 bond lengths in graphene's holes (1.2% off on average; 4 are EXAFS fits of N-doped carbon powders) and on adatoms' sites and magnetism (5 of 6 right, but not Co's site).", "known_errors": "The search can miss a lower path or minimum. A second one, with other random starts and twice the effort, moved 5 of 58 random cases' barriers by over 0.1 eV: one down by 0.4 eV (53%), and four up by 8 to 14%. Another learned potential led DFT to a barrier over 0.1 eV lower in 2 of 27 (by 4 to 5%), and to such a deeper minimum in 1 of 28 (by 7% of its binding). Cells about twice as large moved 10 barriers by 0.05 eV on average (1.5% of their mean, but 45% of the smallest), and their binding energies by up to 7%, though the cases that depend most on the k-mesh weren't among them. In 4 cases VASP, on the same structures, differed by up to 0.02 eV in the barrier (at most 8%) and up to 0.13 eV in the binding energy (29% of that one).", "definitions": "A minimum counts if the guest has pulled none of the sheet's atoms from its place and lies within 3.1 Å of the defect's axis, or else only where no other was found. A landing is the lowest such one that an atom dropped from that side relaxed into, which can lie within the sheet, or at which the proposed paths stopped at over 0.5 Å from the middle on that side, if the way from there has the same top. A barrier is the path's top over that landing, so it leaves out the energy to get away again afterwards. The binding energy is the free atom's and the empty sheet's, less that of the deepest minimum that counts, which needn't lie on the path. A height is over the sheet's middle plane, as that lies about the atom. The solid metal is fcc Ag.", "empty_sheet": {"cell": "C71", "unstrained_lattice_constant_A": 2.455, "faces_are_alike": true, "widest_straight_channel_radius_to_the_nuclei_A": 1.75, "buckling_A": 0.0, "cell_moment_muB": {"r²SCAN+rVV10": 2.0, "HSE06+rVV10": 2.0, "rev-vdW-DF2": 2.0, "RPBE": 2.0}, "work_function_of_the_upper_face_eV": 4.76, "about": "This is the lowest form that was found from starts near the plain cut. One whose atoms have hopped to other sites could be lower.", "largest_move_as_the_opening_relaxed_A": 0.28}, "free_atom_moment_muB": {"r²SCAN+rVV10": 1.0, "HSE06+rVV10": 1.0, "rev-vdW-DF2": 1.0, "RPBE": 1.0}, "outcome": "In r²SCAN+rVV10 the opening holds the atom 2.8 eV more tightly than the perfect sheet does, so getting away costs more than passing.", "energies": {"barrier_from_above_eV": {"r²SCAN+rVV10": 1.2, "HSE06+rVV10": 1.15, "rev-vdW-DF2": 1.2, "RPBE": 1.48}, "binding_energy_eV": {"r²SCAN+rVV10": 3.14, "HSE06+rVV10": 3.1, "rev-vdW-DF2": 3.01, "RPBE": 2.19}, "top_over_the_free_atom_eV": {"r²SCAN+rVV10": -1.94, "HSE06+rVV10": -1.95, "rev-vdW-DF2": -1.81, "RPBE": -0.71}, "deepest_minimum_over_the_solid_metal_eV": {"r²SCAN+rVV10": 0.02}, "top_over_the_solid_metal_eV": {"r²SCAN+rVV10": 1.23}, "deepest_minimum_over_an_adatom_on_the_perfect_sheet_eV": {"r²SCAN+rVV10": -2.78, "HSE06+rVV10": -2.88, "rev-vdW-DF2": -2.79, "RPBE": -2.43}, "top_over_an_adatom_on_the_perfect_sheet_eV": {"r²SCAN+rVV10": -1.58, "HSE06+rVV10": -1.73, "rev-vdW-DF2": -1.59, "RPBE": -0.95}}, "agreement": {"barrier_from_above": "The 4 functionals span 0.33 eV (28% of r²SCAN+rVV10's value), and agree on the sign.", "binding_energy": "The 4 functionals span 0.95 eV (30% of r²SCAN+rVV10's value), and agree on the sign.", "top_over_the_free_atom": "The 4 functionals span 1.24 eV (64% of r²SCAN+rVV10's value), and agree on the sign."}, "rates": {"about": "log₁₀ of the passages a second of an atom at the upper landing, by Arrhenius's law with an assumed, and not calculated, attempt frequency of 10¹³ per second. It leaves out getting away on the far side, and the atom's leaving by easier ways.", "at_100_C": {"r²SCAN+rVV10": -3.2, "HSE06+rVV10": -2.5, "rev-vdW-DF2": -3.2, "RPBE": -7.0, "spread_in_decades": 4.5}, "at_400_C": {"r²SCAN+rVV10": 4.0, "HSE06+rVV10": 4.4, "rev-vdW-DF2": 4.0, "RPBE": 1.9, "spread_in_decades": 2.5}}, "landing_from_above": {"height_A": 1.21, "nearest_neighbours_A": {"C": [2.12, 2.12, 2.12]}, "guest_hirshfeld_moment_muB": 0.55, "guest_bader_charge_e": 0.52, "largest_move_of_a_sheet_atom_A": 0.15, "cell_moment_muB": {"r²SCAN+rVV10": 3.0, "HSE06+rVV10": 3.0, "rev-vdW-DF2": 2.77, "RPBE": 2.93}, "work_function_of_the_upper_face_eV": 4.47}, "top_of_the_path": {"height_A": 0.0, "nearest_neighbours_A": {"C": [1.93, 1.93, 1.93]}, "guest_hirshfeld_moment_muB": 0.62, "guest_bader_charge_e": 0.45, "largest_move_of_a_sheet_atom_A": 0.18, "cell_moment_muB": {"r²SCAN+rVV10": 3.0, "HSE06+rVV10": 3.0, "rev-vdW-DF2": 2.34, "RPBE": 2.35}, "work_function_of_the_upper_face_eV": 4.7, "energy_of_bending_the_sheet_alone_eV": 0.68}, "path": {"about": "From above to below, in r²SCAN+rVV10, without the finer mesh. Energies count from the landing from above, and the images' include the smearing's entropy.", "steps": [{"minimum_eV": 0.0, "height_A": 1.21, "nearest_neighbours_A": {"C": [2.12, 2.12, 2.12]}}, {"hop": "climbed", "top_eV": 1.2, "images_height_A": [1.21, 0.75, 0.0, -0.78, -1.21], "images_eV": [0.0, 0.38, 1.2, 0.34, 0.0], "images_cell_moment_muB": [3.0, 3.0, 3.0, 3.0, 3.0]}, {"minimum_eV": 0.0, "height_A": -1.21, "nearest_neighbours_A": {"C": [2.12, 2.12, 2.12]}}], "crosses_this_far_from_the_axis_A": 0.0}, "structures": {"about": "Cartesian positions in Å, from r²SCAN+rVV10, of the guest and of 24 of the sheet's atoms about its way.", "cell": [[15.612, 0.0, 0.0], [-7.806, 13.521, 0.0], [0.0, 0.0, 14.0]], "empty": ["C 1.52 -0.88 0.00", "C -1.30 2.32 0.00", "C 0.02 1.78 0.00", "C -1.31 3.82 0.00", "C 1.34 -2.29 0.00", "C 2.64 -3.04 0.00", "C 2.65 -0.02 0.00", "C 3.95 -0.77 0.00", "C 1.32 2.34 0.00", "C 2.62 1.53 0.00", "C 0.00 4.55 0.00", "C 1.32 3.83 0.00", "C 3.93 -2.27 0.00", "C 3.90 2.26 0.00", "C -3.96 -0.77 0.00", "C -3.94 -2.28 0.00", "C -2.65 -3.06 0.00", "C -2.66 -0.03 0.00", "C -1.53 -0.91 0.00", "C -3.90 2.25 0.00", "C -2.61 1.51 0.00", "C 0.00 -4.51 0.00", "C -1.36 -2.31 0.00", "C -0.01 -3.04 0.00"], "landing_from_above": ["Ag 0.00 0.00 1.27", "C 1.55 -0.89 0.14", "C -1.31 2.35 0.05", "C 0.00 1.79 0.14", "C -1.32 3.83 0.00", "C 1.38 -2.32 0.05", "C 2.66 -3.06 0.00", "C 2.70 -0.04 0.05", "C 3.98 -0.77 0.00", "C 1.32 2.35 0.05", "C 2.63 1.52 0.04", "C 0.00 4.56 -0.01", "C 1.32 3.83 0.00", "C 3.95 -2.28 -0.01", "C 3.91 2.26 0.01", "C -3.98 -0.77 0.00", "C -3.95 -2.28 -0.01", "C -2.66 -3.06 0.00", "C -2.70 -0.04 0.05", "C -1.55 -0.89 0.14", "C -3.91 2.26 0.00", "C -2.63 1.52 0.04", "C 0.00 -4.51 0.00", "C -1.38 -2.32 0.05", "C 0.00 -3.04 0.04"], "top_of_the_path": ["Ag 0.00 0.00 0.00", "C 1.67 -0.97 0.00", "C -1.33 2.42 0.00", "C 0.00 1.93 0.00", "C -1.34 3.88 0.00", "C 1.43 -2.36 0.00", "C 2.69 -3.10 0.00", "C 2.76 -0.06 0.00", "C 4.03 -0.78 0.00", "C 1.33 2.42 0.00", "C 2.65 1.53 0.00", "C 0.00 4.59 0.00", "C 1.34 3.88 0.00", "C 3.98 -2.30 0.00", "C 3.92 2.26 0.00", "C -4.03 -0.78 0.00", "C -3.98 -2.30 0.00", "C -2.69 -3.10 0.00", "C -2.76 -0.06 0.00", "C -1.67 -0.97 0.00", "C -3.92 2.26 0.00", "C -2.65 1.53 0.00", "C 0.00 -4.53 0.00", "C -1.43 -2.36 0.00", "C 0.00 -3.06 0.00"]}, "run_times": ["relaxation with r²SCAN+rVV10 in our DFT code (2 atoms): 4 s on 8 vCPUs (AMD EPYC).", "starting structures, relaxed by the learned potential PET-MAD-S 1.6 (71 atoms): 57 s on 4 vCPUs (AMD EPYC).", "r²SCAN+rVV10 relaxations in our DFT code, with searches for lower electronic states, 17 runs (71 to 72 atoms): 132 to 878 s each on 16 vCPUs (AMD EPYC, AMD EPYC 9755).", "a search for resting places and paths, by the learned potential PET-MAD-S 1.6 (72 atoms): 148 s on 8 vCPUs (AMD EPYC).", "r²SCAN+rVV10 climbing elastic band in our DFT code, with a search for lower electronic states at its top (72 atoms): 740 s on 16 vCPUs (Intel Xeon).", "single points in our DFT code, with searches for lower electronic states, by r²SCAN+rVV10, rev-vdW-DF2, RPBE, 4 runs (1 to 72 atoms): 34 to 1,313 s each on 16 vCPUs (AMD EPYC, Intel Xeon).", "HSE06+rVV10 single point in our DFT code, started from r²SCAN+rVV10's, with searches for lower electronic states, 2 runs (72 atoms): 954 to 1,984 s each on 16 vCPUs (Intel Xeon).", "single points in our DFT code, with searches for lower electronic states, by r²SCAN+rVV10 (71 atoms): 91 s on 16 vCPUs (AMD EPYC).", "HSE06+rVV10 single point in our DFT code, started from r²SCAN+rVV10's, with searches for lower electronic states (1 atoms): 17 s on one H200.", "HSE06+rVV10 single point in our DFT code, started from r²SCAN+rVV10's, with searches for lower electronic states (71 atoms): 35 s on one H100.", "r²SCAN+rVV10 relaxation of the solid metal in our DFT code (1 atoms): 7 s on 8 vCPUs (AMD EPYC)."]}